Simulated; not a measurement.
{"formula": "Rb2K2ZnP2", "space_group": "R-3m", "property": "effective masses", "method": {"name": "r²SCAN+rVV10 without spin–orbit coupling or phonons, as the bare bands' conductivity masses, averaged over each edge's carriers at 300 K", "program": "The DFT code and BoltzTraP2 26.3.1", "known_error": "In our tests against HSE06 with spin–orbit coupling, r²SCAN's mean masses were 8% off for the electrons of 12 semiconductors and 13% off for the holes of nine, which were mostly too light."}, "notes": ["A carrier's mass is the harmonic mean over directions.", "The distance to the next band is the least at one k-point, among the states within 0.1 eV of the edge.", "Coordinates of k are in the reciprocal axes of the conventional cell.", "The remaining notes are on the crystal's structure and ground state.", "The gap in r²SCAN+rVV10 is typically 20 to 30% too narrow, by our tests."], "structure": {"cell": {"a": 5.662, "c": 26.936}, "sites": [["Rb", "6c", 0, 0, 0.2078], ["K", "6c", 0, 0, 0.3811], ["Zn", "3a", 0, 0, 0], ["P", "6c", 0, 0, 0.0813]], "relaxed_in": "r²SCAN+rVV10", "starting_structure": "a calculated one, made by putting other elements into a structure from the Materials Project or the Crystallography Open Database and relaxing it with the learned potential PET-OMat"}, "values": {"electron_mass_mₑ": 0.3, "electron_masses_by_direction_mₑ": {"in the ab plane": 0.31, "along c": 0.28}, "electron_density_of_states_mass_mₑ": 0.3, "effective_density_of_conduction_states_at_300_K_per_cm3": 4e+18, "conduction_bottom_at": "Γ", "distance_to_the_next_conduction_band_eV": 1.72, "hole_mass_mₑ": 2.6, "hole_masses_by_direction_mₑ": {"in the ab plane": 2.5, "along c": 3.0}, "hole_density_of_states_mass_mₑ": 5.6, "effective_density_of_valence_states_at_300_K_per_cm3": 3.3e+20, "valence_top_at": "zone-boundary point k = (0.5, 0, 0.5)", "distance_to_the_next_valence_band_eV": 0.13}, "ground_state": {"method": "r²SCAN+rVV10", "program": "dft", "energy_above_hull_meV_per_atom": 1, "magnetic_order": "none"}, "run_times": {"this_property": ["r²SCAN+rVV10 single point with band energies, 2 runs (7 atoms, 32 k-points): 7 s (bands at 32 k-points) and 8 s (bands at 31 k-points) on 4 vCPUs (AMD EPYC).", "r²SCAN+rVV10 single point with band energies, 4 runs (7 atoms, 32 k-points): from 7 s (bands at 199 k-points) to 8 s (bands at 320 k-points) on 16 vCPUs, summing to 30 s.", "BoltzTraP2, band interpolation and Boltzmann transport (7 atoms, 3 bands, 367 irreducible k-points): 12 s on 4 vCPUs (Intel Xeon).", "Together these used 9.8 vCPU-minutes."]}}